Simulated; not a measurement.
{"formula": "MnCuGaAl", "space_group": "Pmmm", "property": "Bader charges", "method": {"name": "r²SCAN, with Bader's analysis of the density", "program": "our DFT code", "known_error": "In our tests on over 100 crystals, our DFT code's and VASP's mean charges of an element differed by 0.01 e in the median, and by about 0.3 e at most, in perchlorates, where our DFT code's match a calculation with all the electrons."}, "notes": ["A Bader charge is not an oxidation state: in a salt it's usually smaller, and in an alloy it also counts how the atoms share the space.", "Our own script averages the atoms' charges, and gives any maximum of the density on a bond between two like atoms of a non-metal or metalloid to those atoms.", "Electrons between the atoms, as in an electride, count as an atom's unless the density has a maximum there.", "The remaining notes are on the crystal's structure and ground state.", "r²SCAN can give a metal moments that are too large, or that the real one lacks, and can choose the wrong order."], "structure": {"cell": {"a": 3.605, "b": 3.818, "c": 3.885}, "sites": [["Mn", "1a", 0, 0, 0], ["Cu", "1g", 0, 0.5, 0.5], ["Ga", "1f", 0.5, 0.5, 0], ["Al", "1d", 0.5, 0, 0.5]], "relaxed_in": "r²SCAN", "starting_structure": "a calculated one from the Alexandria database"}, "values": {"mean_charges_e": {"Mn": 0.08, "Cu": -0.71, "Ga": -0.53, "Al": 1.15}, "mean_basin_volumes_Å3": {"Mn": 13.2, "Cu": 14.8, "Ga": 16.1, "Al": 9.4}}, "ground_state": {"method": "r²SCAN", "program": "our DFT code", "energy_above_hull_meV_per_atom": 18, "magnetic_order": "ferromagnetic"}, "run_times": {"this_property": ["Our DFT code, r²SCAN single point with Bader charges (4 atoms, 3,744 k-points, spin-polarised): 41 s on 16 vCPUs (AMD EPYC)."]}}